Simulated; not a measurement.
{"formula": "Rb3Sb2Br9", "space_group": "P-3m1", "property": "the gap and the moments in HISS, a hybrid with two range separations", "method": {"name": "a middle-range hybrid, starting from the crystal as relaxed in r²SCAN+rVV10", "program": "dft", "run_in": "HISS", "in_general": "HISS has exact exchange only at middle range (Lucero et al., 2012). Spin–orbit coupling and zero-point motion are left out. Allowing for those, in our tests it usually beat HSE06 in main-group semiconductors above 1.5 eV (tetrahedral ones mostly within 0.3), copper and silver halides, and wide-gap ionic crystals, though there it stays too narrow. Narrower gaps were too wide, and transition-metal oxides' by up to 3 eV. The DFT code gives the levels and the moments, and our own scripts find the band edges among them.", "caveats": ["The authors of HISS fitted its three parameters partly to the band gaps of a small set of solids, and this crystal may have been among them."]}, "notes": ["The DFT code calculated the crystal as relaxed in r²SCAN+rVV10, with no atom moved, in HISS, which has exact exchange only at middle range, on PBE: at most 36%, where two electrons are 0.8 Å apart, and none where they meet or are far apart."], "structure": {"cell": {"a": 7.736, "c": 9.597}, "sites": [["Rb", "1a", 0, 0, 0], ["Rb", "2d", "1/3", "2/3", 0.3329], ["Sb", "2d", "1/3", "2/3", 0.8072], ["Br", "3e", 0.5, 0, 0], ["Br", "6i", 0.1658, 0.8342, 0.6582]], "relaxed_in": "r²SCAN+rVV10", "starting_structure": "a calculated one from the Materials Project"}, "values": {"band_gap_by_HISS_in_eV": 2.54, "excess_of_the_least_direct_gap_over_the_band_gap_by_HISS_in_eV": 0}, "notes_on_the_results": {"notes": ["Band gap (HISS): 2.54 eV, direct, at Γ. r²SCAN+rVV10's own gap is 1.97 eV, and direct."]}, "run_times": {"this_calculation": ["HISS single point with band energies (14 atoms, 18 k-points, bands at 2 k-points): 43 s on 16 vCPUs (AMD EPYC)."]}}